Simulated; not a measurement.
{"property": "capture of carriers at a defect's level", "host": "bixbyite In₂O₃", "formula": "In2O3", "space_group": "Ia-3", "defect": "an interstitial O", "symbol": "O_i", "level": "(+2/+1)", "series": ["Capture at the levels of O_i in bixbyite In₂O₃", "Capture at the (+2/+1) level of O_i in bixbyite In₂O₃, alone and with a neighbouring defect", "Capture at the (+2/+1) level of interstitials in bixbyite In₂O₃", "Capture at the (+2/+1) level of interstitial O, in several hosts"], "method": "Every value is calculated by DFT, and not measured, in our plane-wave PAW DFT code. Each is under its method's name: the screened hybrid HSE06; DD-r²SCAN, which is r²SCAN with a share of 1/ε∞ = 0.232 of unscreened exact exchange; the middle-range hybrid HISS; or plain r²SCAN, whose gap is too narrow. The cell has 160 sites, on r²SCAN's lattice, with one mean-value k-point and smooth cutoffs centred on 510 eV (HSE06 and HISS) and 540 eV (DD-r²SCAN and r²SCAN). Each charge's start came from a search of many sites, shapes and spins in r²SCAN and HSE06, on an earlier build. HSE06 relaxed those starts. To find two states that a downhill path joins, one charge's structure is then given the other charge and relaxed. Each method relaxed both states at those spins, and followed each along the line through the minima, with closed shells kept unpolarised. Lower electronic states were searched for at both minima's structures, and not at the other points. The points take a looser SCF tolerance than the default, which moved a test's energy by under 0.2 meV. Where the carrier leaves its orbital on the defect, the difference of the two curves is extended as a straight line. Levels have Kumagai and Oba's correction (Phys. Rev. B 89, 195205), and count from that method's own band edges. The ions beyond the cell are added, as a second vibration that a point charge displaces, to the relaxation energies, Huang–Rhys factors, light, barriers and cross-sections. Cross-sections follow Alkauskas, Yan and Van de Walle (Phys. Rev. B 90, 075202), on each method's anharmonic curves. All take HSE06's electron–phonon coupling with the bands within 26 meV of the edge, uncorrected for the cell's charge, and a point charge's Sommerfeld factor at HSE06's harmonic mean mass. That analysis is by our own code. There is no spin–orbit coupling, dispersion term, vibrational entropy or narrowing of the gap by vibrations.", "lab_check": {"result": "This kind missed most of the marks that were set before it was compared with measurements. Only its levels passed. The figures are HSE06's, mostly for Si, Ge and GaN, and no gate oxide or silicon nitride was checked.", "levels": "Passed in HSE06 and DD-r²SCAN, and missed in the other two. 55 of 57 were found, and missed by 0.13 eV on average (10% of the gap), and by up to 0.67. DD-r²SCAN's missed by 0.13, HISS's by 0.18 and r²SCAN's by 0.28. Differences within a host missed by 0.14 eV, which is 90% of their mean size, though those over 0.2 eV had the right sign in 93% of pairs. The only three in oxides (Ga₂O₃ and ZnO) were all about 0.4 eV too shallow (34 to 71% of their depth). HSE06's gaps of GaN and AlN are 8% too narrow, and the other hybrids' 5 to 16% too wide. Oxides' gaps may be further off.", "relaxation_energies": "Missed. 20 were too large by 0.17 eV on average (53% of the measured mean), as an offset and not a factor, and the other hybrids' were larger still. In GaN about 0.07 eV of that comes from how the measured ones are defined. Changes within a host were good to 28%, and those over 0.1 eV had the right sign in 96% of pairs. Ten phonon energies were 37% too low, largely as they leave out the ions beyond the cell.", "light": "Missed. All 16 energies were too low, by 0.45 eV on average (17%; DD-r²SCAN's missed by 12% and HISS's by 11%) and by up to 1.3 in ZnO, though changes over 0.2 eV within a host all had the right sign. Ten widths in GaN were within 11% on average, but their order was unreliable.", "cross_sections": "Missed badly. 30 of 44 got a value. The 16 that release under three times their relaxation energy were off by a median factor of 10, and by up to 10⁵. The other 14 were off by a median factor of about 6,000, and by up to 10¹⁰ or more, nearly all too low, as were all 7 at attractive centres.", "barriers": "Missed. The cross-sections' own had a value for only 11, which missed by 0.02 eV on average, or as much as their size. Of the 16 classical barriers on the curves, 8 were under 0.1 eV, and the rest were 0.12 to 2.3 eV. So a high barrier or a small cross-section here doesn't show that the real capture is slow."}, "known_error": "A random sample, of 69 levels of 25 defects, was repeated in HSE06 in a cell about twice as large, at one k-point. In gaps over 2 eV the levels moved by 0.3% of the gap on average, the relaxation energies by 1.5% of their mean and the barriers by 5% of theirs. In narrower gaps those were 1.3%, 7% and 27%, the last mostly in a few cases. Cross-sections typically moved under twofold, but at worst by over 10⁵ (in Ge). By the later, fuller set of those repeats, about one in nine distances between the minima, and one in seven Huang–Rhys factors, moved by 10% or more. Searching 26 crossings in all coordinates changed their barriers by about 20% of their mean, and lowered 5 by over 0.1 eV. In a small cell, VASP's HSE06 repeated 172 sums of the two relaxation energies to 0.3% of their mean in the wider gaps, and to 0.5% in the narrower. In one more it ended in another electronic state, and was 55% higher. A barrier that rests on an extended curve is rough. Searching 61 defects again, with three times the random moves, found a lower state at 7 of their 183 stable charges (4%).", "definitions": "Q is the mass-weighted distance along the straight line from the higher charge's minimum (x = 0) to the lower's (x = 1). A charge's relaxation energy is its energy at the other's structure above its own minimum. Its phonon energy is from the cell's curvature along Q about that minimum, and its Huang–Rhys factor counts the phonons in its relaxation. A barrier on the curves is the least classical energy at which the two states meet, with the carrier at its band's edge. Tunnelling or a crossing off the line can make a real activation energy far lower, and a repulsive centre's field adds to it. Marcus's is (released − λ)²/4λ, for the mean relaxation energy λ, where the two are within twofold. A capture is inverted if it releases more than the final charge's relaxation energy. Light's energies are vertical ones, between the level and that band's edge. They're given where they lie in the gap and both charges keep the carrier on the defect, and don't show that it glows. A width is at half height, for a Gaussian. It takes one vibration along the line for all those in the cell, and so is narrower than they would give wherever soft and stiff ones both take part. A cross-section is for direct capture by many phonons alone, into one final structure, and is the coefficient over √(3kT/m), with the density-of-states mass. It leaves out capture through excited or hydrogen-like states, other vibrations, Auger capture and light, so a real one can be far larger. The carrier is taken to be in its band, though many oxides trap holes by themselves. A host's atom between the sites, with an empty site beside it, has sometimes just swung aside by about 1 Å, with its bonds whole. A small v is a vacancy.", "notes_with_values_in_HSE06_unless_they_name_another_method": ["In this host HSE06 traps a hole with no defect, about 0.12 eV from its band's edge. So a defect binds one only by as much as its level is deeper than that.", "Some of these results are doubtful; see the notes after them."], "band_gap_eV": {"HSE06": 2.6, "DD-r²SCAN": 3.52, "HISS": 3.55, "r²SCAN": 1.67}, "level_above_valence_band_eV": {"HSE06": 0.62, "DD-r²SCAN": 0.89, "HISS": 1.05, "r²SCAN": -0.3}, "distance_between_the_minima_u½Å": {"HSE06": 6.46, "DD-r²SCAN": 6.44, "HISS": 6.53, "r²SCAN": 6.03}, "longest_move_of_an_atom_Å": {"HSE06": 0.97, "DD-r²SCAN": 0.97, "HISS": 0.95, "r²SCAN": 0.95}, "part_of_each_relaxation_energy_from_ions_beyond_the_cell_eV": 0.22, "states": [{"charge": 2, "net_spin_μB": 0, "structure_in_HSE06": "One O lies between the sites, with 2 O at 1.40 to 1.42 Å and 1 In at 2.45 Å. Of the host's other atoms, these have drawn apart: In–O from 2.21 to 3.03 Å.", "relaxation_is_a_rough_one_from_an_extended_curve_in": "HSE06, DD-r²SCAN and r²SCAN", "relaxation_energy_eV": {"HSE06": 1.98, "DD-r²SCAN": 2.15, "HISS": 2.63, "r²SCAN": 1.05}, "phonon_energy_meV": {"HSE06": 55, "DD-r²SCAN": 56, "HISS": 63, "r²SCAN": 44}, "Huang_Rhys_factor": {"HSE06": 35.0, "DD-r²SCAN": 37.0, "HISS": 41.0, "r²SCAN": 22.0}}, {"charge": 1, "net_spin_μB": 1, "structure_in_HSE06": "One O lies 0.94 Å from a 4-fold site of O, with 1 O at 1.31 Å and 2 In at 2.18 to 2.31 Å. Of the host's other atoms, these have drawn apart: In–O from 2.21 to 3.04 Å.", "relaxation_is_a_rough_one_from_an_extended_curve_in": "HSE06, DD-r²SCAN, HISS and r²SCAN", "relaxation_energy_eV": {"HSE06": 4.09, "DD-r²SCAN": 4.32, "HISS": 4.56, "r²SCAN": 3.39}, "phonon_energy_meV": {"HSE06": 35, "DD-r²SCAN": 35, "HISS": 37, "r²SCAN": 29}, "Huang_Rhys_factor": {"HSE06": 110.0, "DD-r²SCAN": 120.0, "HISS": 120.0, "r²SCAN": 110.0}}], "electron_capture": {"reaction": "O_i(+2) + e⁻ → O_i(+1)", "centre": "attractive", "energy_released_eV": {"HSE06": 1.99, "DD-r²SCAN": 2.63, "HISS": 2.5, "r²SCAN": 1.97}, "barrier_rests_on_an_extended_curve_in": "DD-r²SCAN, HISS and r²SCAN", "barrier_on_the_curves_eV": {"DD-r²SCAN": "0.2 to 0.3, by where the extension begins", "HISS": "0.2 to 0.4, by where the extension begins"}, "Marcus's_barrier_eV": {"HISS": 0.08}, "no_cross_section": "No usable electron–phonon coupling was obtained."}, "hole_capture": {"reaction": "O_i(+1) + h⁺ → O_i(+2)", "centre": "repulsive", "energy_released_eV": {"HSE06": 0.62, "DD-r²SCAN": 0.89, "HISS": 1.05, "r²SCAN": -0.3}, "Marcus's_barrier_eV": {"HISS": 0.45}, "no_cross_section": "No usable electron–phonon coupling was obtained."}, "agreement_between_methods": {"the_level_lies": {"in the gap's lower half": "HSE06, DD-r²SCAN and HISS", "outside the gap": "r²SCAN"}, "the_lower_barrier_on_the_curves_is": {"the electron's": "HSE06 and r²SCAN"}, "the_electron's_capture_is": {"not inverted": "HSE06, DD-r²SCAN, HISS and r²SCAN"}, "the_hole's_capture_is": {"not inverted": "HSE06, DD-r²SCAN, HISS and r²SCAN"}, "range_of_λ_among_the_hybrids_as_percent_of_its_mean": 17}, "atoms_in_HSE06": {"orbital_that_takes_the_carrier": "By Löwdin's projections at x = 0.44 and one k-point, which can make like atoms differ, it has 36% on O1 (mostly p), 31% on O3 (mostly p) and 15% on O2 (mostly p), and 1% on the half of the atoms that is furthest from the defect.", "bonds_and_near_distances_that_change_most_Å_from_+2_to_+1": ["O1–O3 1.421 → 2.611", "In6–O3 2.855 → 2.202", "O1–In1 2.449 → 2.177", "O1–In2 2.578 → 2.314", "O3–In5 2.460 → 2.227", "In3–O3 2.375 → 2.225"], "columns": "atom | place at x = 0, in Å from the defect's middle | move to x = 1, in Å | moments at x = 0 and 1, in μB | Bader charges likewise", "nearest_atoms": ["O1 | 0.00 0.00 0.00 | 0.78 0.20 -0.55 | 0.00 0.52 | -0.19 -0.36", "O2 | -0.07 1.19 -0.74 | 0.05 0.04 0.06 | 0.00 0.38 | -0.67 -0.46", "O3 | -1.05 -0.82 -0.49 | -0.40 -0.33 -0.19 | 0.00 0.01 | -0.68 -1.30", "In1 | 2.25 0.19 0.94 | 0.06 0.02 0.05 | 0.00 0.01 | 1.97 1.97", "O4 | 1.03 -1.30 1.84 | -0.04 0.06 -0.06 | 0.00 0.01 | -1.29 -1.30", "In2 | -0.51 -0.01 -2.53 | -0.08 -0.15 0.14 | 0.00 0.01 | 1.97 2.00", "O5 | 0.92 1.52 2.07 | 0.02 0.02 0.05 | 0.00 0.00 | -1.30 -1.31", "In3 | -0.41 -2.67 0.86 | -0.04 0.12 -0.14 | 0.00 0.00 | 1.98 1.98", "In4 | -0.50 2.66 0.85 | 0.05 0.02 0.07 | 0.00 0.01 | 1.99 1.98", "In5 | -3.05 -0.28 0.84 | 0.06 -0.06 -0.12 | 0.00 0.00 | 1.97 1.97", "In6 | -2.73 -2.67 -1.86 | 0.05 0.08 0.07 | 0.00 0.00 | 1.95 1.97"]}, "curves_in_HSE06": {"columns": "x | Q in u½Å | the cell's energy in eV above its own minimum, of O_i(+2) | of O_i(+1). Brackets mark a point that the curve leaves out, as one charge's electrons are changing their state there or before it, and a dash one that wasn't obtained.", "points": ["-0.33 | -2.13 | 2.625 | (4.775)", "-0.25 | -1.65 | 1.428 | (3.580)", "-0.18 | -1.15 | 0.627 | (2.780)", "-0.12 | -0.75 | 0.241 | (2.395)", "0.00 | 0.00 | 0.000 | (2.155)", "0.11 | 0.72 | 0.147 | (2.300)", "0.22 | 1.44 | 0.461 | 2.194", "0.33 | 2.15 | 0.807 | 1.582", "0.44 | 2.87 | 1.120 | 1.169", "0.56 | 3.59 | 1.369 | 0.844", "0.67 | 4.31 | 1.535 | 0.540", "0.78 | 5.03 | 1.614 | 0.266", "0.89 | 5.74 | 1.651 | 0.072", "1.00 | 6.46 | (1.707) | 0.000", "1.16 | 7.49 | (1.919) | 0.168", "1.29 | 8.37 | (2.316) | 0.619", "1.43 | 9.27 | (3.013) | 1.415", "1.58 | 10.20 | – | 2.617"]}, "host_crystal": {"primitive_cell_Å": ["5.0785 5.0785 5.0785", "5.0785 -5.0785 -5.0785", "-5.0785 5.0785 -5.0785"], "supercell_matrix": [[-1, 1, 0], [-1, -1, -2], [-1, -2, -1]], "nearest_image_Å": 14.4, "means_over_directions_in_r²SCAN": {"optical_permittivity": 4.31, "static_permittivity": 10.5, "mean_longitudinal_optical_phonon_meV": 70}, "masses_of_one_band_and_valley_in_HSE06": {"electron": {"density_of_states": 0.22, "harmonic_mean": 0.22}, "hole": {"density_of_states": 5.0, "harmonic_mean": 4.4}}}, "notes_on_the_results": {"notes_with_values_in_HSE06_unless_they_name_another_method": ["This O_i(+2) lies 0.03 eV above the lowest that was found at that charge. The level between the two charges' lowest states is at 0.65 eV from the valence band's edge.", "At the other charge's structure O_i(+2) has a lower electronic state than the one whose values are given: by 0.99 eV in HISS (net spin 2 μB).", "When the lowest O_i(+2) was given an electron, a carrier stayed spread over the cell as it relaxed.", "In HSE06, DD-r²SCAN, HISS and r²SCAN an atom moves by over 0.6 Å, so one straight vibration describes the change only roughly.", "In r²SCAN the level lies outside the gap, so one of the two charges would give up its carrier to a band."]}, "run_times": ["HSE06 relaxation and search for lower electronic states in our DFT code, 4 runs (161 atoms): 21 to 29 s each on one H200.", "HSE06 in our DFT code: both charges' relaxations, the points of both curves, and the searches for lower electronic states (161 atoms): 299 s on one H200.", "HSE06 relaxation of the perfect supercell, and band edges in the primitive cell, in our DFT code (160 atoms): 18 s on one H200.", "DD-r²SCAN in our DFT code: both charges' relaxations, the points of both curves, and the searches for lower electronic states (161 atoms): 382 s on one H200.", "DD-r²SCAN relaxation of the perfect supercell, and band edges in the primitive cell, in our DFT code (160 atoms): 17 s on one H100.", "HISS in our DFT code: both charges' relaxations, the points of both curves, and the searches for lower electronic states (161 atoms): 363 s on one H200.", "HISS relaxation of the perfect supercell, and band edges in the primitive cell, in our DFT code (160 atoms): 38 s on one H200.", "r²SCAN in our DFT code: both charges' relaxations, the points of both curves, and the searches for lower electronic states (161 atoms): 1,270 s on 32 vCPUs (AMD EPYC).", "r²SCAN relaxation of the perfect supercell, and band edges in the primitive cell, in our DFT code (160 atoms): 28 s on 32 vCPUs (AMD EPYC)."]}